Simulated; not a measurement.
{"formula": "CaMnP2O7", "space_group": "P-1", "property": "surface energy and band edges", "of": {"face": "(1 0 0)", "termination": "O, with O at 0.57 Å beneath it as cut"}, "method": {"name": "r²SCAN+U (U = 1.7 eV on Mn) on a slab, with HSE06 for the band edges that are marked so", "program": "dft", "known_error": "Magnets with a gap are untested, and on ten faces of other crystals ionisation energies were on average 0.8 eV too low in r²SCAN and 0.4 eV off in HSE06, and up to 1.7 and 1.1 too low. No slab in those tests had a U."}, "notes": ["The slab was started in the crystal's magnetic order, and no other was tried at the face.", "The band edges are the crystal's own, and leave out the face's states in the gap.", "The moments are sizes, for each element's outermost atoms, however deep those lie. Each is within a sphere whose radius is about 0.4 of its atom's shortest bond, so a change in that bond at the face changes the value by that alone.", "The cut isn't flat, but goes round some atoms.", "The cut breaks 10.0 Ca–O (2.37 to 2.54 Å) and 5.0 Mn–O (2.20 Å) bonds per nm², besides 5.0 Ca–O (3.19 Å) contacts, for the two new faces together.", "With a U, the d or f electrons at a face may have several states, and no other was sought.", "The slab is bare and stoichiometric. A learned potential (PET-OMat) chose its cut and starting positions, from which r²SCAN+U relaxed it, with its middle held. A reconstruction may have been missed.", "The remaining notes are on the crystal's structure and ground state.", "In our tests on oxides of divalent Mn or Ni, the gap in r²SCAN with a U was mostly too narrow, by up to 1.8 eV.", "r²SCAN+U can choose the wrong magnetic order, or give one to a crystal that really has none."], "caution": "Some of these results are doubtful; see the notes after them.", "values": {"surface_energy_J_per_m2": 0.6, "ionisation_energy_eV": 7.33, "electron_affinity_eV": 2.56, "ionisation_energy_hse06_eV": 8.05, "electron_affinity_hse06_eV": 2.25, "gap_at_face_eV": 4.2, "filled_surface_states_above_valence_top_eV": 0.56, "tensile_surface_stress_averaged_over_directions_N_per_m": 0.6, "outer_atoms_move_out_from_slab_middle_A": {"O": -0.35}, "moment_within_spheres_of_topmost_atoms_μB": {"Mn": 4.2}, "their_moment_within_spheres_in_the_crystal_μB": {"Mn": 4.3}}, "structure": {"cell": {"a": 6.548, "b": 6.644, "c": 6.606, "alpha": 65.94, "beta": 83.15, "gamma": 87.22}, "sites": [["Ca", "2i", 0.1298, 0.3147, 0.2358], ["Mn", "2i", 0.3497, 0.7332, 0.3951], ["P", "2i", 0.1459, 0.2405, 0.7357], ["P", "2i", 0.3675, 0.8183, 0.864], ["O", "2i", 0.0199, 0.8087, 0.3822], ["O", "2i", 0.0672, 0.3573, 0.8821], ["O", "2i", 0.2366, 0.0162, 0.9017], ["O", "2i", 0.2537, 0.7588, 0.7098], ["O", "2i", 0.322, 0.3612, 0.5554], ["O", "2i", 0.3673, 0.6439, 0.1006], ["O", "2i", 0.4192, 0.0862, 0.2425]], "relaxed_in": "r²SCAN+U (U = 1.7 eV on Mn)", "starting_structure": "a measured one from the Crystallography Open Database", "slab": {"atoms": 132, "thickness_A": 19.5, "surface_cell": {"a": 6.64, "b": 12.13, "gamma": 95.9}}}, "ground_state": {"method": "r²SCAN+U", "program": "dft", "energy_above_hull_meV_per_atom": 0, "magnetic_order": "antiferromagnetic"}, "notes_on_the_results": {"notes": ["Relaxing moves O atoms by up to 1.0 Å, so the values are of a face that has rearranged, and may no longer end as it was cut.", "The surface stress isn't converged with thickness: a thinner slab gives 0.9 N/m."]}, "run_times": {"this_property": ["The learned potential PET-OMat, first guess at the structure, which DFT may not use (44 atoms): 12 s on 4 vCPUs (Intel Xeon).", "The learned potential PET-OMat, screening and relaxations of candidate slabs, 4 runs: from 2.9 min (at most 96 atoms, 1 face) to 25 min (at most 200 atoms, 10 faces) on 16 vCPUs, summing to 39 min.", "r²SCAN+U relaxation in a fixed cell, 5 runs (spin-polarised, cell with vacuum): from 2.1 min (88 atoms, 4 k-points, 9 steps) to 9.8 min (220 atoms, 4 k-points, 7 steps) on 16 vCPUs (AMD EPYC), summing to 21 min.", "r²SCAN+U relaxation in a fixed cell (88 atoms, 6 k-points, spin-polarised, cell with vacuum, 8 steps): 7 s on one H100 GPU.", "r²SCAN+U single point, 8 runs (spin-polarised, cell with vacuum): from 33 s (88 atoms, 2 k-points) to 5.3 min (220 atoms, 4 k-points) on 16 vCPUs, summing to 16 min.", "r²SCAN+U single point, 3 runs (44 atoms, spin-polarised): from 49 s (32 k-points) to 2.2 min (36 k-points) on 4 vCPUs, summing to 4.2 min.", "r²SCAN+U single point (88 atoms, 8 k-points, spin-polarised, cell with vacuum): 5 s on one H100 GPU.", "r²SCAN+U single point with band energies, 5 runs (spin-polarised): from 10 s (44 atoms, 18 k-points, bands at 1 k-point) to 16 min (220 atoms, 4 k-points, bands at 14 k-points, cell with vacuum) on 16 vCPUs (AMD EPYC), summing to 27 min.", "HSE06 single point with band energies (44 atoms, 12 k-points, bands at 1 k-point, spin-polarised): 78 s on 16 vCPUs (AMD EPYC).", "HSE06 single point, 3 runs (spin-polarised, cell with vacuum): from 19 min (88 atoms, 2 k-points) to 2.9 h (132 atoms, 2 k-points) on 32 vCPUs, summing to 4.2 h.", "Together these used 163 vCPU-hours and 12 s of an H100.", "These runs were for 3 cuts of its faces together."]}}